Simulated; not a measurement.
{"formula": "BaAu6Al", "space_group": "P4/mmm", "property": "optical response and colour of a metal", "method": {"name": "r²SCAN", "program": "dft", "known_error": "In our tests on 21 metals, its reflectance near 633 nm missed the measured one by 4 percentage points in the median, but by 19 to 28 in copper, TiN and AuAl₂, and in an earlier test by 38 in VN."}, "notes": ["The spectrum is that of independent particles, without local fields or spin–orbit coupling. The free electrons' damping isn't calculated, but taken as 0.1 eV. The transitions between bands are smeared by 0.1 eV, and their lifetimes, which would smooth peaks and dips, are left out.", "A reflectance is a flat surface's at normal incidence, and the colour is that of its mirror reflection in daylight. They and ε are means over polarisations. The film is free-standing and has that mean ε, and the sunlight is AM1.5G. The sphere is far smaller than the wavelength, and a value for a range is a mean over photon energy.", "r²SCAN puts the filled d bands of Au too high, so any transitions from them begin too low, in a true metal by some tenths of an eV.", "The lowest plasmon is taken as the first energy at which ε₁ rises through zero with an ε₂ under 2, or under 5 if that zero is sharp."], "caution": "The crystal's structure or ground state is in some doubt; see the notes after the results.", "values": {"unscreened_plasma_energy_of_free_electrons_eV": 5.27, "polarisation_of_plasmon_and_onset": "none, as they are those of the mean ε", "lowest_plasmon_eV": null, "interband_onset_eV": null, "reflectance_percent": {"450 nm": 47, "550 nm": 65, "633 nm": 71, "650 nm": 72}, "permittivity_at_633_nm": {"ε1": -11, "ε2": 10}, "interband_ε2": {"0.5 eV": 77, "0.75 eV": 69, "1 eV": 37, "1.25 eV": 23, "1.5 eV": 15, "2 eV": 9.6, "3 eV": 5.9, "5 eV": 4.8}, "plasmonic_quality_−ε1/ε2_at_633_nm": 1.1, "colour_CIELAB": {"L*": 84, "a*": -1, "b*": 15, "C*": 15}, "sunlight_absorbed_by_an_opaque_piece_percent": 30, "daylight_through_a_10_nm_film_percent": 41, "width_of_hyperbolic_range_eV": 0.0, "absorption_of_a_small_sphere_in_water_um2_per_um3": {"400 to 700 nm": 32, "700 to 1350 nm": 3.9}, "mean_interband_ε2_from_800_to_2500_nm": 43}, "structure": {"cell": {"a": 4.303, "c": 9.416}, "sites": [["Ba", "1a", 0, 0, 0], ["Au", "2h", 0.5, 0.5, 0.1443], ["Au", "4i", 0, 0.5, 0.3438], ["Al", "1b", 0, 0, 0.5]], "relaxed_in": "r²SCAN", "starting_structure": "a calculated one from the Alexandria database"}, "ground_state": {"method": "r²SCAN", "program": "dft", "energy_above_hull_meV_per_atom": 87, "magnetic_order": "none"}, "notes_on_the_results": {"notes": ["The free electrons' plasma energy is 5.27 eV (5.2 across c and 5.3 along c). The mean ε₁ first rises through zero at 3.26 eV, but with an ε₂ of 6.4 that is too damped to count as a plasmon. The mean ε has no plasmon up to 21 eV.", "Up to 8 eV, the mean ε₂ of the transitions between bands has a local peak of 7.5 at 3.6 eV. It is already over 1 at 0.3 eV, the lowest energy that is looked at, so no onset is given.", "At 633 nm, depending on the polarisation, it reflects 73% across c and 66% along c, a contrast of 7 points.", "Between 0.5 and 5 eV, a small sphere of it in water absorbs with its most prominent peak at 3.04 eV, where its cross-section for each volume is 50 μm² per μm³ and ε is −2.5 + 5.9i for the polarisation that absorbs most. By 5 eV that cross-section has risen further, to 84. The sphere's plasmon needs ε₁ near −3.5 and a small ε₂.", "From 5.96 eV to 6.53 eV, ε₁ is negative for one polarisation and positive for another, and that is the widest of several such stretches. But to count as hyperbolic it has to be larger in size than ε₂ in both, and no such range is 0.05 eV wide. Within that stretch it comes nearest at 6.08 eV, where ε is 0.15 + 3.8i across c and −0.96 + 3.4i along c.", "The remaining notes are on the crystal's structure and ground state.", "Another structure of this formula, one from Alexandria in space group R-3m, lies 36 meV per atom below the crystal."]}, "run_times": {"this_property": ["r²SCAN single point with independent-particle optics (8 atoms, 384 k-points, 192-point k-mesh for the optics, 122 bands, k·p interpolation between the k-points): 2.0 min on 4 vCPUs (Intel Xeon)."]}}